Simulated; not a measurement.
{"formula": "La4Se3S", "space_group": "Cmmm", "property": "band gap", "method": {"name": "HSE06, without phonons or spin–orbit coupling", "program": "dft", "known_error": "In our tests HSE06 closed several narrow gaps, of up to 0.3 eV, and an optical one of 0.75 eV. A zero can also be false where the real crystal has a lower symmetry."}, "notes": ["The calculation keeps the crystal's symmetry, so it could miss a gap that needs orbitals or charges to order, or atoms to pair."], "structure": {"cell": {"a": 8.543, "b": 12.057, "c": 4.257}, "sites": [["La", "4g", 0.2364, 0, 0], ["La", "4j", 0, 0.2428, 0.5], ["Se", "2c", 0.5, 0, 0.5], ["Se", "4e", 0.25, 0.25, 0], ["S", "2d", 0, 0, 0.5]], "relaxed_in": "r²SCAN+rVV10", "starting_structure": "a calculated one from the Alexandria database"}, "values": {"band_gap_eV": 0.0}, "ground_state": {"method": "r²SCAN+rVV10", "program": "dft", "energy_above_hull_meV_per_atom": 3, "band_gap_eV": 0.0, "magnetic_order": "none"}, "run_times": {"this_property": ["HSE06 single point with band energies (8 atoms, 105 k-points, bands at 11 k-points): 5.3 min on 16 vCPUs (AMD EPYC)."]}}